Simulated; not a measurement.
{"formula": "MgSn4Te5", "space_group": "R-3m", "property": "plasma frequency and Fermi velocity", "method": {"name": "r²SCAN+rVV10", "program": "The DFT code and BoltzTraP2 26.3.1", "known_error": "In our tests on 28 metals, its plasma frequencies missed the measured ones by 13% in the median and were mostly too high, most of all in the magnets Fe and FeSn, at 1.7 and 2.6 times the measured."}, "caution": "Some of these results are doubtful; see the notes after them.", "structure": {"cell": {"a": 4.434, "c": 54.104}, "sites": [["Mg", "3a", 0, 0, 0], ["Sn", "6c", 0, 0, 0.2007], ["Sn", "6c", 0, 0, 0.3981], ["Te", "3b", 0, 0, 0.5], ["Te", "6c", 0, 0, 0.0985], ["Te", "6c", 0, 0, 0.3037]], "relaxed_in": "r²SCAN+rVV10", "starting_structure": "a calculated one from the Alexandria database"}, "values": {"plasma_frequency_eV": null, "rms_fermi_velocity_1e5_m_per_s": null, "resistivity_times_mean_free_path_1e-16_ohm_m2": null}, "ground_state": {"method": "r²SCAN+rVV10", "program": "dft", "energy_above_hull_meV_per_atom": 26, "magnetic_order": "none"}, "notes_on_the_results": {"notes": ["BoltzTraP2 interpolated the bands from 3813 irreducible k-points. The sums over the Fermi surface are at 300 K, without spin–orbit coupling. The plasma frequency is Drude's, unscreened. All electrons are taken to have one mean free path λ, which isn't calculated. Correlations that make electrons heavier are left out. The figures below failed a check, so they are only a guide, and aren't given as values.", "The plasma frequency is 0.16 eV in the ab plane and 0.13 along c, with a root mean square of 0.15. The root-mean-square velocity is 4.31 × 10⁵ m/s. On their own k-mesh, these sums have 0.001 states per eV and atom at the Fermi level.", "The resistivity times λ is 9900 × 10⁻¹⁶ Ω m² in the ab plane and 12000 along c, with a harmonic mean of 10000. A product of over 999 isn't given as a value, since it is only rough, and the k-mesh's noise can make it far too low.", "With under 0.02 states per eV and atom at the Fermi level the sums are unsure, since the k-meshes may miss or misjudge such small pockets of carriers. The valence and conduction bands overlap by next to nothing, if at all, so the number of carriers depends strongly on the temperature.", "A plasma frequency under 0.2 eV may be mostly the k-mesh's noise.", "The remaining notes are on the crystal's structure and ground state.", "The ground state's bands, in r²SCAN+rVV10, touch or overlap only slightly, and that functional can close a real gap."]}, "run_times": {"this_property": ["r²SCAN+rVV10 single point with band energies (10 atoms, 100 k-points, bands at 32 k-points): 16 s on 4 vCPUs (AMD EPYC).", "r²SCAN+rVV10 single point with band energies, 11 runs (10 atoms, 100 k-points): from 10 s (bands at 72 k-points) to 84 s (bands at 1,907 k-points) on 16 vCPUs (AMD EPYC), summing to 6.4 min.", "BoltzTraP2, band interpolation and Boltzmann transport, 5 runs (10 atoms): from 2 s (4 bands, 72 irreducible k-points) to 15 s (5 bands, 1,403 irreducible k-points) on 4 vCPUs (AMD EPYC), summing to 27 s.", "BoltzTraP2, band interpolation and Boltzmann transport (10 atoms, 5 bands, 3,813 irreducible k-points): 53 s on 32 vCPUs (Intel Xeon).", "Together these used 2.2 vCPU-hours."]}}